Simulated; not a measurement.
{"formula": "Ge2Sb2Se5", "space_group": "P-3m1", "property": "pair of antisites", "of": {"defect": "Ge and Sb on each other's sites", "charge": 0}, "method": {"name": "r²SCAN+rVV10 supercell, relaxed in a fixed cell", "program": "dft", "known_error": "It wasn't checked against measurement; in our tests larger cells changed it by up to 0.52 eV, and may change it by more where the two atoms aren't neighbours or leave their sites."}, "notes": ["Two nearby atoms of unlike elements, from among Ge and Sb, were exchanged in a supercell of 63 atoms that repeats every 10.6 Å, and all atoms were relaxed in the fixed cell.", "Only the neutral defect was calculated, though in a crystal with a gap a charged one may cost less.", "The values leave out spin–orbit coupling."], "caution": "The crystal's structure or ground state is in some doubt; see the notes after the results.", "structure": {"cell": {"a": 3.997, "c": 16.174}, "sites": [["Ge", "2d", "1/3", "2/3", 0.0998], ["Sb", "2c", 0, 0, 0.3156], ["Se", "1a", 0, 0, 0], ["Se", "2d", "1/3", "2/3", 0.4114], ["Se", "2d", "1/3", "2/3", 0.8027]], "relaxed_in": "r²SCAN+rVV10", "starting_structure": "a calculated one, made by putting other elements into a structure from the Materials Project or the Crystallography Open Database and relaxing it with the learned potential PET-OMat"}, "values": {"energy_to_exchange_two_nearby_atoms_eV": 0.03}, "ground_state": {"method": "r²SCAN+rVV10", "program": "dft", "energy_above_hull_meV_per_atom": 41, "magnetic_order": "none"}, "notes_on_the_results": {"notes": ["The pair is Ge–Sb (4.18 Å), whose exchange takes 0.03 eV.", "The mean distance to the atoms that were nearest to each site goes from 2.81 to 2.86 Å with Sb on Ge's site (6 Se, which end at 2.77 to 2.94 Å) and from 2.89 to 2.86 Å with Ge on Sb's site (6 Se, which end at 2.65 to 3.06 Å).", "The crystal's gap in r²SCAN+rVV10 is 0.31 eV, and the swap leaves no level deep in it, and no free electrons or holes.", "The swap is set against the supercell relaxed without it, which lies 0.08 eV under the undistorted crystal. A learned potential (PET-OMat) gave DFT its first guess, and found no other low minimum by pushing the atoms around this pair, leaving aside any in which it goes back.", "The remaining notes are on the crystal's structure and ground state.", "In r²SCAN+rVV10, a gap as narrow as this crystal's is often half the real one, or less."]}, "run_times": {"this_property": ["The learned potential PET-OMat, relaxations of a supercell with an antisite pair (63 atoms, 1 defect position): 23 s on 16 vCPUs (Intel Xeon).", "r²SCAN+rVV10 relaxation in a fixed cell, 2 runs (63 atoms, 9 k-points): 2.1 min (7 steps) and 2.4 min (10 steps) on 16 vCPUs (Intel Xeon).", "r²SCAN+rVV10 single point, 4 runs (63 atoms): from 62 s to 2.5 min (both of those: 9 k-points, spin-polarised) on 16 vCPUs, summing to 6.2 min.", "r²SCAN+rVV10 single point, 2 runs (9 atoms): 7 s (168 k-points) and 10 s (63 k-points) on 4 vCPUs.", "Together these used 3.0 vCPU-hours.", "Its runs, timed or not, include those on the perfect crystal."]}}